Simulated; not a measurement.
{"formula": "Rb2PbUO6", "space_group": "Fm-3m", "property": "effective masses", "method": {"name": "r²SCAN without spin–orbit coupling or phonons, as the bare bands' conductivity masses, averaged over each edge's carriers at 300 K", "program": "The DFT code and BoltzTraP2 26.3.1"}, "notes": ["The distance to the next band is the least at one k-point, among the states within 0.1 eV of the edge.", "In reality an actinide's 5f bands are much changed by spin–orbit coupling and by correlation, which are left out, so the figures for any edge that is made of them are only a rough guide.", "The remaining notes are on the crystal's structure and ground state.", "Where empty 5f levels set the gap, that in r²SCAN can be far narrower than a hybrid functional's, and we haven't tested it against measurement.", "With spin–orbit coupling a gap in r²SCAN is usually too narrow, so it needn't be nearer the real one than the gap without."], "caution": "Some of these results are doubtful; see the notes after them.", "values": {"electron_mass_mₑ": 3.7, "electron_density_of_states_mass_mₑ": 10, "effective_density_of_conduction_states_at_300_K_per_cm3": 8e+20, "conduction_bottom_at": "L", "distance_to_the_next_conduction_band_eV": 0.05, "hole_mass_mₑ": 1.7, "hole_density_of_states_mass_mₑ": 13, "effective_density_of_valence_states_at_300_K_per_cm3": 1.2e+21, "valence_top_at": "L", "distance_to_the_next_valence_band_eV": 0.0}, "structure": {"cell": {"a": 8.559}, "sites": [["Rb", "8c", 0.25, 0.25, 0.25], ["Pb", "4a", 0, 0, 0], ["U", "4b", 0.5, 0.5, 0.5], ["O", "24e", 0.2572, 0, 0]], "relaxed_in": "r²SCAN", "starting_structure": "a calculated one from the Alexandria database"}, "ground_state": {"method": "r²SCAN", "program": "dft", "energy_above_hull_meV_per_atom": 5, "magnetic_order": "none"}, "notes_on_the_results": {"notes": ["Two bands meet at the valence top, to within 5 meV."], "on_the_method": {"known_error": "We have no test on bands as narrow as its electrons', whose masses depend strongly on the functional, and whose real carriers often hop as small polarons."}}, "run_times": {"this_property": ["r²SCAN single point with band energies, 3 runs (10 atoms, 4×4×4 k-mesh): from 7 s (bands at 1 k-point) to 25 s (bands at 108 k-points) on 4 vCPUs (Intel Xeon), summing to 42 s.", "r²SCAN single point with band energies, 3 runs (10 atoms, 4×4×4 k-mesh): from 11 s (bands at 256 k-points) to 15 s (bands at 320 k-points) on 16 vCPUs (Intel Xeon), summing to 40 s.", "BoltzTraP2, band interpolation and Boltzmann transport (10 atoms, 5 bands, 360 irreducible k-points): 8 s on 4 vCPUs (AMD EPYC).", "Together these used 14 vCPU-minutes."]}}